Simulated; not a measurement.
{"formula": "Sr2Ru3O8", "space_group": "C2/m", "property": "Bader charges", "method": {"name": "r²SCAN, with Bader's analysis of the density", "program": "our DFT code", "known_error": "In our tests on over 100 crystals, our DFT code's and VASP's mean charges of an element differed by 0.01 e in the median, and by about 0.3 e at most, in perchlorates, where our DFT code's match a calculation with all the electrons."}, "notes": ["Sites are numbered by element in the order of the structure's list, and are given only where an element's atoms differ by 0.05 e or more.", "A Bader charge is not an oxidation state: in a salt it's usually smaller, and in an alloy it also counts how the atoms share the space.", "Our own script averages the atoms' charges, and gives any maximum of the density on a bond between two like atoms of a non-metal or metalloid to those atoms.", "The remaining notes are on the crystal's structure and ground state.", "r²SCAN can choose the wrong magnetic order, or give one to a crystal that really has none."], "caution": "The crystal's structure or ground state is in some doubt; see the notes after the results.", "structure": {"cell": {"a": 11.507, "b": 6.345, "c": 5.272, "beta": 110.9}, "sites": [["Sr", "4i", 0.2804, 0, 0.8296], ["Ru", "2a", 0, 0, 0], ["Ru", "4h", 0, 0.2569, 0.5], ["O", "4i", 0.0929, 0, 0.4059], ["O", "4i", 0.3993, 0, 0.529], ["O", "8j", 0.0982, 0.2154, 0.8869]], "relaxed_in": "r²SCAN", "starting_structure": "a calculated one, made by putting other elements into a structure from the Materials Project or the Crystallography Open Database and relaxing it with the learned potential PET-OMat"}, "values": {"mean_charges_e": {"Sr": 1.66, "Ru": 1.81, "O": -1.09}, "charges_of_unlike_sites_e": {"O1": -1.09, "O2": -1.04, "O3": -1.12}, "mean_basin_volumes_Å3": {"Sr": 17.8, "Ru": 11.5, "O": 13.7}}, "ground_state": {"method": "r²SCAN", "program": "our DFT code", "energy_above_hull_meV_per_atom": 39, "magnetic_order": "antiferromagnetic"}, "notes_on_the_results": {"notes": ["The remaining notes are on the crystal's structure and ground state.", "Without a U, the gap in r²SCAN of a compound with moments on an open d shell can be several times too narrow.", "The ground state leaves out spin–orbit coupling, which is strong on Ru, and can change or remove the moments, and with them the order and any gap."]}, "run_times": {"this_property": ["Our DFT code, r²SCAN single point with Bader charges (26 atoms, 120 k-points, spin-polarised): 86 s on 16 vCPUs (AMD EPYC)."]}}